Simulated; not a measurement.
{"material": "amorphous Si₃N₄", "defect": "V in place of Si", "method": "These results are calculated by density functional theory, in the hybrid HSE06 unless a key names another functional. The film is modelled by 6 periodic cells, with no surface, which were chosen from 32 for a low energy, a wide gap and few dangling bonds. First learned NEP potentials quenched them from the melt at about 20 K/ps and a chosen density, with springs against gas molecules, and the learned PET-MAD-S 1.6 annealed those. r²SCAN then aged each by keeping whichever of over 100 local disturbances lowered it, and r²SCAN+rVV10 relaxed it to zero stress. Plain r²SCAN then relaxed its atoms once more. Each site is a random Si atom of a cell. The film only relaxes about the defect, and isn't melted or annealed with it, so an impurity that was there during growth may be bonded otherwise. Our plane-wave PAW DFT code relaxed each charge at fixed volume and spin, first in r²SCAN (500 eV) from distorted starts and from the neighbouring charges' structures, and then in HSE06 (450 eV) from the best of those, at Γ. Spin–orbit coupling and zero-point motion are left out. Charged cells have Kumagai and Oba's correction, and vertical levels that of Gake et al., both in our own code, with the film's dielectric constants from perturbation theory in r²SCAN, at Γ in one to three of its cells.", "known_error": "In our tests, mostly on vacancies, H and main-group guests in oxides and nitrides, a site's thermodynamic level in HSE06 moved by 0.05 eV in VASP at the same structures (root mean square), by 0.2 in a cell four times as large, and by 0.2 with 60% more starts, which moved a mean of six sites by 0.1. Most hardly moved, and a few by 1 eV or more. Those starts moved HSE06's vertical levels by 0.4 eV, and formation energies in both HSE06 and r²SCAN by 0.2, apart from two sites in Si₃N₄. Where we compared them, HSE06's gaps of such cells lay from about 1.5 eV under measured ones (SiO₂ and AlN) to about 1 over (Nb₂O₅), so whether a level near an edge is in a real film's gap isn't settled.", "check_against_measurements": "We found no measured level of an identified defect in an amorphous nitride. In HSE06, eleven vertical levels in amorphous oxides were 0.9 eV from measured absorption, photoemission and detrapping energies (root mean square), which misses our bar of 0.6, though an absorption also has the attraction that these leave out. The error in a change was 1.2 eV, against 2.1 for predicting none. HSE06's thermodynamic levels in two silicate glasses failed against redox potentials in melts: under 80% of pairs were in order, and changes were worse than predicting none. A melt compensates each charge and these cells don't, and the errors follow the defect's charge, by about 1 eV for each unit.", "definitions": "A level is the Fermi level at which two relaxed charges are equal in energy, whatever barrier lies between them. A vertical level keeps the atoms of its first charge, and has no attraction between electron and hole. Each method's edges are its own highest filled and lowest empty levels of the same cell with nothing added. They can be tail states, and they and the film's own traps can lie on the miscoordinated atoms that a fast quench leaves. U is the level at which a charge gains an electron less that at which it loses one. It is given only at sites where every carrier is on or beside the defect, and the spin on the V changes in both steps with no bond between anions made or broken, so its mean needn't be the difference of the mean levels. A carrier counts as spread if under about half of it lies in a sphere of 15 atoms' volume. So small a cell can't hold a shallow, hydrogen-like state. A state with no unpaired electron is spin-restricted. Each method has its own state of each charge, which is the lowest that it found, except that one with a spread carrier has to be 0.7 eV lower to count, and one with a carrier trapped elsewhere 0.5 eV. Charges that weren't tried can be lower, as the film itself can trap further carriers. A bond is any contact within 0.45 Å of the covalent radii's sum that no third atom bridges at over 80°. Formation energies have the Fermi level at the method's own valence edge, and exchange atoms with bcc V and Si. They leave out what the glass itself gained, where undoing the defect shows a gain. If the V held all the change, its formal valence would be the charge plus 4. An atom's spin or share is that in its Voronoi cell.", "charges_tried": ["+1", "0", "−1", "−2"], "site": "6 of 6", "place_angstrom": [7.93, 8.29, 7.11], "bonds_of_the_Si_that_was_there_in_r2scan": "N at 1.69, N at 1.73, N at 1.73, N at 1.87 Å", "the_host_cells_atoms_by_number_of_bonds_in_r2scan": {"N": {"2": 1, "3": 60, "4": 3}, "Si": {"4": 46, "5": 2}}, "structure_before_relaxing_made_from_the_r2scan_host": {"lattice_angstrom": [[10.866, -0.088, 0.295], [-0.088, 10.494, 0.04], [0.295, 0.04, 10.724]], "positions_angstrom": {"N1": [0.56, 8.47, 8.02], "N2": [6.77, 1.31, 4.65], "N3": [5.46, 4.02, 6.15], "N4": [11.08, 0.32, 6.67], "N5": [6.6, 5.44, 7.87], "N6": [0.58, 2.93, 6.94], "N7": [1.44, 10.17, 0.39], "N8": [7.88, 6.0, 10.3], "N9": [8.5, 2.17, 2.71], "N10": [9.16, 0.1, 4.57], "N11": [7.4, 5.54, 5.11], "N12": [8.8, 4.0, 6.97], "N13": [10.14, 1.67, 0.5], "N14": [2.56, 9.46, 6.2], "N15": [0.53, 8.18, 5.36], "N16": [10.78, 8.97, 2.85], "N17": [2.85, 3.93, 5.92], "N18": [7.27, 5.29, 2.46], "N19": [3.77, 9.6, 8.88], "N20": [6.74, 8.08, 8.52], "N21": [9.9, 2.83, 4.82], "N22": [2.49, 5.02, 10.79], "N23": [3.82, 8.86, 0.98], "N24": [2.73, 0.16, 2.77], "N25": [8.17, 10.1, 2.03], "N26": [4.64, 6.51, 2.17], "N27": [5.17, 9.72, 3.69], "N28": [9.37, 2.07, 8.68], "N29": [5.74, 4.02, 1.01], "N30": [5.74, 1.39, 2.04], "N31": [5.2, 10.49, 7.02], "N32": [3.22, 2.82, 1.86], "N33": [2.08, 2.42, 10.16], "N34": [2.97, 1.57, 7.5], "N35": [4.16, 4.04, 8.75], "N36": [0.48, 3.46, 2.01], "N37": [10.99, 0.88, 2.86], "N38": [0.36, 0.39, 8.91], "N39": [8.87, 3.8, 0.54], "N40": [10.94, 6.4, 10.22], "N41": [3.0, 8.14, 3.52], "N42": [2.31, 6.0, 8.01], "N43": [2.71, 6.46, 5.18], "N44": [4.73, 4.79, 3.91], "N45": [5.19, 7.09, 4.96], "N46": [8.89, 6.88, 6.83], "N47": [2.33, 7.55, 10.11], "N48": [9.02, 7.32, 1.6], "N49": [9.65, 6.61, 4.09], "N50": [7.03, 9.1, 5.88], "N51": [7.68, 1.71, 10.8], "N52": [6.64, 2.66, 8.36], "N53": [9.05, 9.47, 7.54], "N54": [0.88, 6.53, 1.98], "N55": [0.31, 5.39, 5.89], "N56": [9.08, 8.6, 9.98], "N57": [6.46, 8.27, 0.68], "N58": [6.57, 10.36, 9.38], "N59": [4.82, 1.87, 10.21], "N60": [4.96, 6.52, 9.99], "N61": [7.26, 7.85, 3.43], "N62": [4.25, 1.96, 4.33], "N63": [1.7, 2.18, 4.42], "N64": [8.2, 1.24, 6.52], "Si65": [0.89, 9.34, 6.56], "Si66": [2.95, 9.13, 10.43], "Si67": [10.32, 6.74, 5.67], "Si68": [1.88, 3.47, 0.88], "Si69": [6.73, 0.32, 6.06], "Si70": [2.07, 5.41, 6.33], "Si71": [3.76, 9.37, 2.68], "Si72": [5.75, 5.49, 5.22], "Si73": [10.85, 1.45, 8.01], "Si74": [4.27, 3.53, 5.05], "Si75": [6.41, 1.53, 9.67], "Si76": [9.79, 2.87, 1.7], "Si77": [5.62, 3.99, 7.84], "Si78": [1.17, 6.35, 0.41], "Si79": [3.48, 2.45, 9.13], "Si80": [1.11, 10.22, 2.11], "Si81": [9.62, 10.22, 3.07], "Si82": [3.46, 5.54, 9.41], "Si83": [9.39, 6.96, 10.65], "Si84": [1.24, 7.14, 8.8], "Si85": [5.44, 9.52, 8.44], "Si86": [6.53, 6.42, 9.26], "Si87": [8.01, 6.3, 3.68], "Si88": [8.48, 1.75, 4.43], "Si89": [5.54, 5.07, 2.37], "Si90": [2.92, 1.78, 3.28], "Si91": [7.44, 4.7, 0.83], "Si92": [7.69, 8.43, 1.91], "Si93": [6.12, 8.46, 4.52], "Si94": [4.84, 7.47, 0.77], "Si95": [11.19, 2.34, 3.77], "Si96": [7.95, 5.44, 6.74], "Si97": [9.18, 2.37, 10.31], "Si98": [10.43, 7.3, 2.68], "Si99": [4.79, 2.54, 1.08], "Si100": [10.35, 3.78, 6.24], "Si101": [3.87, 6.66, 3.83], "Si102": [8.17, 2.56, 7.61], "Si103": [7.41, 8.99, 9.97], "Si104": [7.45, 1.14, 1.7], "Si105": [10.16, 9.35, 8.9], "Si106": [2.25, 8.09, 5.03], "Si107": [3.48, 10.44, 7.3], "Si108": [5.49, 0.96, 3.66], "Si109": [2.04, 2.47, 6.17], "Si110": [0.99, 1.05, 10.33], "Si111": [9.46, 0.06, 6.2], "V112": [7.93, 8.29, 7.11]}}, "gap_in_hse06_ev": 3.91, "gap_in_r2scan_ev": 3.02, "levels": [{"charges": "+1/0", "above_valence_edge_in_hse06_ev": 0.0, "below_conduction_edge_in_hse06_ev": 3.91, "above_valence_edge_in_r2scan_ev": -0.19}, {"charges": "0/−1", "above_valence_edge_in_hse06_ev": 1.61, "below_conduction_edge_in_hse06_ev": 2.3, "above_valence_edge_in_r2scan_ev": 1.31}, {"charges": "−1/−2", "above_valence_edge_in_hse06_ev": 3.48, "below_conduction_edge_in_hse06_ev": 0.43, "above_valence_edge_in_r2scan_ev": 2.96}], "vertical_levels": [{"from_charge": "+1", "to_charge": "0", "above_valence_edge_in_hse06_ev": 0.76, "below_conduction_edge_in_hse06_ev": 3.16}, {"from_charge": "0", "to_charge": "−1", "above_valence_edge_in_hse06_ev": 2.4, "below_conduction_edge_in_hse06_ev": 1.51}, {"from_charge": "−1", "to_charge": "0", "above_valence_edge_in_hse06_ev": 0.86, "below_conduction_edge_in_hse06_ev": 3.05}, {"from_charge": "−1", "to_charge": "−2", "above_valence_edge_in_hse06_ev": 4.26, "below_conduction_edge_in_hse06_ev": -0.35, "notes_on_hse06": ["Here it lies within the conduction band."]}, {"from_charge": "−2", "to_charge": "−1", "above_valence_edge_in_hse06_ev": 2.63, "below_conduction_edge_in_hse06_ev": 1.28}], "u_by_charge_in_hse06_ev": {"0": 1.61, "−1": 1.87}, "states_in_hse06": [{"charge": "+1", "unpaired_electrons": 0, "lowest_of_the_charges_tried_at_fermi_levels": "below 0.00 eV", "formation_energy_in_r2scan_ev": 1.0, "correction_included_in_hse06_ev": 0.27, "bonds_of_the_added_V": "N at 1.69, N at 1.77, N at 1.81, N at 1.97 Å", "other_minima": [{"uncorrected_energy_over_this_in_hse06_ev": -0.3, "unpaired_electrons": 2, "carriers": "some trapped elsewhere in the film"}], "unpaired_electrons_tried_in_either_method": [0, 2], "starts": {"HSE06": 2, "r²SCAN": 14}, "largest_force_ev_per_angstrom": 0.027}, {"charge": "0", "unpaired_electrons": 1, "carriers": "on or beside the defect", "lowest_of_the_charges_tried_at_fermi_levels": "above 0.00 eV and below 1.61 eV", "formation_energy_in_r2scan_ev": 0.82, "bonds_of_the_added_V": "N at 1.78, N at 1.83, N at 1.86, N at 2.02 Å", "atoms_with_most_spin": [{"atom": "V112", "spin": 1.01}], "unpaired_electrons_tried_in_either_method": [1], "starts": {"HSE06": 1, "r²SCAN": 7}, "largest_force_ev_per_angstrom": 0.01, "relaxed_positions_of_atoms_that_moved_over_0.15_angstrom": {"N20": [6.58, 8.09, 8.64], "N46": [9.06, 6.78, 6.82]}}, {"charge": "−1", "unpaired_electrons": 2, "carriers": "on or beside the defect", "lowest_of_the_charges_tried_at_fermi_levels": "above 1.61 eV and below 3.48 eV", "formation_energy_in_r2scan_ev": 2.13, "correction_included_in_hse06_ev": 0.13, "bonds_of_the_added_V": "N at 1.86, N at 1.92, N at 1.92, N at 2.06 Å", "atoms_with_most_spin": [{"atom": "V112", "spin": 1.81}], "unpaired_electrons_tried_in_either_method": [0, 2], "starts": {"HSE06": 1, "r²SCAN": 14}, "largest_force_ev_per_angstrom": 0.03, "relaxed_positions_of_atoms_that_moved_over_0.15_angstrom": {"N20": [6.53, 8.09, 8.69], "N46": [9.11, 6.73, 6.85], "N50": [6.97, 9.21, 5.78], "V112": [7.84, 8.14, 7.11]}}, {"charge": "−2", "unpaired_electrons": 3, "carriers": "on or beside the defect", "lowest_of_the_charges_tried_at_fermi_levels": "above 3.48 eV", "formation_energy_in_r2scan_ev": 5.09, "correction_included_in_hse06_ev": 0.7, "bonds_of_the_added_V": "N at 1.98, N at 1.99, N at 2.03, N at 2.12 Å", "atoms_with_most_spin": [{"atom": "V112", "spin": 2.54}], "other_minima": [{"uncorrected_energy_over_this_in_hse06_ev": 0.45, "unpaired_electrons": 1}, {"uncorrected_energy_over_this_in_hse06_ev": 0.46, "unpaired_electrons": 1}], "unpaired_electrons_tried_in_either_method": [1, 3], "starts": {"HSE06": 3, "r²SCAN": 17}, "largest_force_ev_per_angstrom": 0.037, "relaxed_positions_of_atoms_that_moved_over_0.15_angstrom": {"N11": [7.44, 5.66, 5.2], "N20": [6.46, 8.1, 8.73], "N46": [9.23, 6.67, 6.91], "N50": [6.89, 9.28, 5.74], "N55": [0.43, 5.26, 5.75], "Si96": [8.09, 5.45, 6.8], "V112": [7.75, 8.04, 7.05]}}]}